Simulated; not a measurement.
{"formula": "Gd4N2Se3", "space_group": "C2/m", "property": "orbital make-up of the electronic states", "method": {"name": "r²SCAN, with Löwdin's projections of the states", "program": "our DFT code", "known_error": "In our tests on 61 crystals, our DFT code and VASP agreed within 0.05 eV on a centre and 1 point on a share nine times in ten, but another choice of orbitals often changes a share by 10 to 60% of itself, and typically moves a centre by 0.1 eV, or by 0.3 for an early metal's d and 0.7 for a metal's p."}, "notes": ["Our DFT code projects the states on free atoms' orbitals, made orthogonal by Löwdin's method, and our own script averages over energy, so counts and shares are approximate.", "A shell's centre is the mean energy of the middle 80% of its filled states, over all its element's atoms, and its marks are the means around their 10% and 90% points. Its count includes its share of the bonds, so a formally empty shell has one too.", "What a shell has below the lowest energy that is counted, as in the 2s bands of N, O and F, is left out, so its count can be short.", "r²SCAN puts Gd's filled 4f states about 3 eV too high, and its empty ones too low.", "Energies are from the valence-band top, and states are counted down to −12 eV. A shell may have gaps between its marks, so its centre is a mean and needn't be a level. Weight in a distant band can pull a mark far out, and the centre too.", "The shares of the highest filled and the lowest empty state are means over any states that are degenerate with them. Those within 0.3 eV can differ, since a flatter band nearby can outweigh that state.", "The rest of the states lies in shells that aren't named, such as most elements' outer s, or in no orbital, as between the atoms. Most metals' empty p shells aren't projected on, so their neighbours' counts and shares take in part of that weight.", "The d shell of Gd is wide enough to take in part of the neighbours' states, so its weight in the filled states can be too high.", "These states are calculated without spin–orbit coupling, which would split Gd 4f and Se 4p.", "The remaining notes are on the crystal's structure and ground state.", "The gap in r²SCAN is typically 20 to 30% too narrow, by our tests.", "r²SCAN can choose the wrong magnetic order, or give one to a crystal that really has none."], "caution": "The crystal's structure or ground state is in some doubt; see the notes after the results.", "structure": {"cell": {"a": 13.446, "b": 3.976, "c": 10.41, "beta": 130.22}, "sites": [["Gd", "4i", 0.2461, 0, 0.3612], ["Gd", "4i", 0.442, 0, 0.1501], ["N", "4i", 0.351, 0, 0.6384], ["Se", "2a", 0, 0, 0], ["Se", "4i", 0.1635, 0, 0.7699]], "relaxed_in": "r²SCAN", "starting_structure": "a calculated one, made by putting other elements into a structure from the Materials Project or the Crystallography Open Database and relaxing it with the learned potential PET-OMat"}, "values": {"filled_shells": {"Gd 5d": {"electrons_per_atom": 1.6, "centre_eV": -2.11, "lower_mark_eV": -7.0, "upper_mark_eV": -0.9}, "Gd 4f": {"electrons_per_atom": 7.1, "centre_eV": -3.8, "lower_mark_eV": -4.1, "upper_mark_eV": -3.4}, "N 2p": {"electrons_per_atom": 4.0, "centre_eV": -1.33, "lower_mark_eV": -2.7, "upper_mark_eV": -0.5}, "Se 4p": {"electrons_per_atom": 4.7, "centre_eV": -2.12, "lower_mark_eV": -3.5, "upper_mark_eV": -0.7}}, "shares_within_0.3_eV_of_the_valence_band_top_percent": {"N 2p": 51, "Se 4p": 30, "Gd 5d": 8, "Gd 4f": 7, "the rest": 3}, "shares_within_0.3_eV_of_the_conduction_band_bottom_percent": {"Gd 5d": 75, "Se 4p": 9, "Gd 4f": 8, "N 2p": 3, "the rest": 5}, "shares_of_the_highest_filled_state_percent": {"N 2p": 53, "Se 4p": 30, "Gd 4f": 8, "Gd 5d": 6, "the rest": 3}, "shares_of_the_lowest_empty_state_percent": {"Gd 5d": 75, "Se 4p": 10, "Gd 4f": 7, "N 2p": 4, "the rest": 4}}, "ground_state": {"method": "r²SCAN", "program": "our DFT code", "energy_above_hull_meV_per_atom": 0, "magnetic_order": "antiferromagnetic"}, "notes_on_the_results": {"notes": ["The remaining notes are on the crystal's structure and ground state.", "In rougher runs, whose k-points may differ, another magnetic order lies only 2.5 meV per Gd above the one that is given, and has a gap in r²SCAN that is about 0.4 eV narrower."]}, "run_times": {"this_property": ["Our DFT code, r²SCAN single point with density of states (9 atoms, 7×7×7 k-mesh, 15×15×15 k-mesh for the density of states, spin-polarised): 9.3 min on 16 vCPUs (Intel Xeon)."]}}